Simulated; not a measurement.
{"formula": "BaCaPb", "space_group": "Pnma", "property": "refractive index and optical absorption", "method": {"name": "r²SCAN by independent particles, moved to HSE06's gap, without excitons, local fields, phonons or spin–orbit coupling", "program": "dft", "known_error": "In our tests on 54 crystals with direct gaps over 1.2 eV, it missed the refractive index measured below the gap by 3% on average, while Abbe numbers were about a quarter too high, and absorption near the edge was often only half the measured."}, "notes": ["If p, d or f levels of Pb form a band edge, spin–orbit coupling mixes them, which can shrink the spread between polarisations.", "The onsets share the error of HSE06's gap. In our tests on 56 compounds of Tl, Pb or Bi, HSE06 without spin–orbit coupling missed the measured gap by 0.5 eV on average, and was usually too wide.", "The remaining notes are on the crystal's structure and ground state.", "The ground state's two gaps alone don't show whether spin–orbit coupling has inverted the bands.", "Without spin–orbit coupling, the gap in r²SCAN of a compound of Pb, Bi or Po can be far wider than the real one, as it is in PbTe and Bi₂Te₃.", "With spin–orbit coupling a gap in r²SCAN is usually too narrow, unless the bands are inverted, so it needn't be nearer the real one than the gap without."], "caution": "Some of these results are doubtful; see the notes after them.", "structure": {"cell": {"a": 8.955, "b": 5.354, "c": 9.745}, "sites": [["Ba", "4c", 0.0208, 0.25, 0.1816], ["Ca", "4c", 0.144, 0.25, 0.5724], ["Pb", "4c", 0.2758, 0.25, 0.8927]], "relaxed_in": "r²SCAN", "starting_structure": "a calculated one from the Materials Project"}, "values": {"refractive_index_at_long_wavelengths": 3.9, "electronic_permittivity": 15.2, "refractive_index_at_589_nm": 3.76, "refractive_index_at_589_nm_by_polarisation": {"along a": 3.44, "along b": 3.64, "along c": 4.22}, "birefringence_at_long_wavelengths": 0.118, "birefringence_at_589_nm": 0.782, "abbe_number": null, "onset_of_direct_absorption_at_1_per_μm_eV": 0.67, "onset_above_band_gap_eV": 0.07, "onset_of_direct_absorption_at_10_per_μm_eV": 1.33, "direct_absorption_at_589_nm_per_μm": 48, "efficiency_of_an_ideal_solar_cell_0.5_μm_thick_by_direct_absorption_percent": 18.4}, "ground_state": {"method": "r²SCAN", "program": "dft", "energy_above_hull_meV_per_atom": 0, "magnetic_order": "none"}, "notes_on_the_results": {"notes": ["Every transition is moved up by 0.11 eV, which makes the least direct gap 0.66 eV, as in HSE06. The band gap in HSE06 is 0.60 eV, and without phonons nothing is absorbed between the two.", "The transition across r²SCAN's least direct gap, at Γ, is allowed: its Kane energy 2|p|²/m is 1.49 eV, as a mean over polarisations (0.00 along a, 4.5 along b and 0.00 along c).", "Some polarisation reaches 1 per μm at 0.66 eV, and at 1.12 eV all of them do, a spread of 0.45 eV. By axis, it is first reached at 0.88 eV along a, 0.66 eV along b and 1.12 eV along c.", "Up to 8 eV, the mean ε₂, smoothed, has a peak of 20 at 2.3 eV.", "Light of 589 nm lies above the direct gap, so the index there is the real part of a complex one, which we haven't tested and which can change fast with the wavelength. The mean index doesn't rise from 656 nm to 486, where it is 3.96 and 2.61, so it has no Abbe number.", "Sunlight (AM1.5G) offers 62.1 mA/cm² above the band gap of 0.60 eV, of which a film 500 nm thick on a mirror, with no reflection at its front, absorbs 59.9 by direct transitions. With only the radiative loss of a perfect absorber with that gap, a film's efficiency would be 18.4%.", "Spin–orbit coupling, which is left out, narrows the least direct gap by 0.23 eV, and may move the onsets by as much. A solar cell's efficiency could be far from this one.", "Spin–orbit coupling may invert these bands, which would make this spectrum's edge false."]}, "run_times": {"this_property": ["HSE06 single point with band energies (12 atoms, 45 k-points, bands at 8 k-points): 33 s on 32 vCPUs (AMD EPYC).", "r²SCAN single point with independent-particle optics, 2 runs (12 atoms, 72 k-points): 45 s (1 k-point for the optics, 62 empty bands) and 18 min (119 empty bands) on 4 vCPUs (AMD EPYC).", "Together these used 94 vCPU-minutes."]}}